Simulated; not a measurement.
{"material": "amorphous Sn₄₃Ge₂₉In₂₈ oxide", "nominal_atomic_percent": {"Ge": 10.14, "In": 9.79, "O": 65.03, "Sn": 15.03}, "how_its_cells_were_made": "The learned potential PET-MAD-S 1.6 cooled 6 melts of about 101 atoms (starting temperature 3400 to 4000 K) at 74 to 89 K/ps, with its pressure corrected to DFT's, to 45% of their starting temperature, and then to 300 K in a few ps. VASP, in r²SCAN+rVV10 without spin, then relaxed each glass's atoms and volume at 0 K. Springs kept the hot anions from pairing. So fast a quench leaves more disorder than a real glass has, and the composition may really crystallise or unmix.", "cell": "Number 1 of 6. One cell's values scatter about the glass's.", "atoms_in_the_cell": {"Ge": 10, "In": 10, "O": 65, "Sn": 15}, "structure": {"method": "A learned potential's quench, last relaxed in r²SCAN+rVV10 by our DFT code.", "cubic_cell_side_angstrom": 10.91, "positions_angstrom": {"Ge": [[6.49, 6.4, 9.72], [2.4, 8.13, 5.2], [0.07, 1.38, 6.68], [8.68, 1.0, 4.21], [6.24, 1.73, 8.32], [5.02, 4.9, 1.72], [7.78, 10.73, 1.75], [4.05, 9.33, 8.41], [2.12, 3.39, 6.5], [3.11, 1.88, 3.65]], "In": [[4.38, 10.11, 3.4], [7.57, 5.26, 3.71], [10.45, 5.82, 6.1], [4.64, 0.84, 0.46], [7.07, 9.68, 9.85], [0.64, 8.93, 7.53], [3.28, 6.0, 7.9], [6.29, 7.4, 6.37], [4.8, 4.14, 5.61], [10.68, 9.2, 0.3]], "O": [[0.88, 4.47, 7.39], [10.01, 7.64, 7.01], [0.3, 5.02, 4.16], [10.26, 3.33, 1.65], [1.34, 5.68, 1.85], [2.45, 10.03, 8.27], [1.75, 7.08, 3.96], [6.71, 7.06, 4.32], [2.06, 3.16, 2.98], [6.64, 0.17, 0.46], [8.08, 5.99, 10.36], [0.83, 2.61, 5.39], [4.23, 9.78, 1.39], [8.62, 5.07, 5.55], [9.16, 5.6, 2.41], [5.15, 9.15, 7.08], [7.25, 0.23, 8.31], [9.33, 5.25, 8.02], [2.4, 0.25, 3.84], [7.68, 9.01, 6.1], [3.54, 2.44, 5.27], [0.48, 2.36, 9.83], [6.58, 3.68, 4.79], [9.25, 10.87, 0.74], [6.94, 3.22, 7.72], [5.18, 1.1, 7.05], [10.33, 0.49, 5.32], [7.74, 1.18, 5.7], [2.69, 4.84, 5.53], [8.94, 3.0, 10.39], [0.8, 0.06, 10.89], [10.64, 5.06, 10.4], [7.5, 9.04, 2.12], [0.38, 7.63, 9.3], [7.72, 1.26, 2.73], [0.05, 0.05, 7.96], [7.2, 7.18, 8.28], [2.18, 7.47, 6.82], [8.96, 8.86, 9.78], [6.22, 10.2, 4.34], [6.1, 7.87, 10.65], [9.6, 7.5, 4.25], [3.9, 7.7, 9.09], [4.21, 3.62, 0.85], [4.84, 10.13, 9.74], [5.26, 5.23, 9.53], [6.76, 4.73, 1.78], [0.01, 1.18, 2.69], [4.43, 1.32, 2.62], [9.72, 2.52, 7.3], [4.31, 6.45, 1.36], [1.71, 1.83, 7.42], [3.09, 1.72, 10.19], [10.42, 7.23, 0.81], [4.93, 5.95, 6.63], [9.16, 2.74, 4.34], [2.53, 5.19, 9.74], [5.53, 2.26, 9.81], [9.15, 10.27, 3.67], [4.35, 4.8, 3.4], [1.14, 9.36, 5.41], [3.58, 3.76, 7.7], [3.96, 8.55, 4.67], [0.4, 9.01, 2.44], [2.17, 8.07, 0.32]], "Sn": [[10.35, 3.78, 8.85], [0.44, 10.42, 3.79], [4.14, 8.12, 0.3], [8.08, 3.24, 6.12], [10.36, 1.64, 0.57], [9.3, 7.09, 8.86], [1.23, 6.37, 10.81], [8.95, 4.65, 0.69], [2.37, 5.19, 3.53], [6.44, 10.62, 6.32], [3.94, 3.62, 9.79], [7.92, 8.66, 4.07], [10.78, 6.95, 2.77], [1.63, 0.78, 9.2], [0.05, 3.1, 3.53]]}}, "density": {"method": "The volume that VASP's r²SCAN+rVV10 gave after the learned potential's quench.", "known_error": "It was 4% from the measured density (root mean square) in 45 oxide glasses and dense films.", "g_per_cm3": 6.0}, "thermal_conductivity": {"method": "Calculated by the harmonic theory of Allen and Feldman, in r²SCAN+rVV10 without spin, by our plane-wave PAW DFT code. That relaxed the cell's atoms again at its volume, to 0.003 eV/Å, and found its force constants by perturbation theory, at 500 eV and Γ. They were interpolated to 4×4×4 wavevectors, with the long-ranged forces of the Born charges. A mode's diffusivity sums its couplings to the others by the heat flux, and we gave that sum's delta function a Gaussian's standard deviation of 1.1 meV, which is four spacings of the lower half of the modes. The modes have Bose–Einstein statistics, and the structure is frozen at every temperature. Anharmonicity, the long free paths of sound waves, any electrons' heat and a film's interfaces are left out.", "known_error": "It usually reads low, and it failed its check on films. For about 55 bulk oxide glasses at room temperature, it gave a median 0.8 of the measured value, and 0.65 to 1.1 for eight in ten. About a quarter of those were measured as diffusivities, which we multiplied by our own heat capacities. For 19 oxide and nitride films the median was 0.8 too, but that range was 0.5 to 1.6, and it predicted the changes between one laboratory's films no better than assuming none. In–Zn and In–Ga–Zn oxides read 0.45 to 0.75, and no oxide of Hf or Zr could be checked. Other temperatures are nearly unchecked, and the cold values can be much lower still, as Si₃N₄'s was at 100 K.", "at_300_k_w_per_m_k": 0.692, "along_x_y_and_z_at_300_k_w_per_m_k": [0.629, 0.697, 0.748], "by_temperature_w_per_m_k": {"100 K": 0.387, "150 K": 0.508, "200 K": 0.591, "250 K": 0.65, "300 K": 0.692, "400 K": 0.744, "500 K": 0.773, "600 K": 0.791}}, "dielectric_response": {"method": "Perturbation theory in r²SCAN+rVV10 by our DFT code, on a shifted 2×2×2 mesh, with the ions' part from the harmonic modes at Γ. One soft mode can dominate that part in a cell.", "known_error": "These weren't themselves checked against measurements. In 356 oxide cells both constants were a median 2% above those of a method in VASP, whose static constant erred by about 25% against measured oxides. That one was 1.6 to 1.8 times too high for five of nine films with much La or Zr, and only 0.4 to 0.6 of the four highest measured constants, those of Nb₂O₅, SrTa₂O₆, LaLuO₃ and a bismuth borate.", "electronic_dielectric_constant": 3.91, "static_dielectric_constant": 12.9, "mean_born_charges_e": {"Ge": 3.47, "In": 3.37, "O": -2.0, "Sn": 4.09}}, "run_times": ["r²SCAN+rVV10 relaxation, perturbation theory with a field and Allen–Feldman sums in our DFT code (100 atoms): 677 s on 16 vCPUs (AMD EPYC)."]}